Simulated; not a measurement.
{"formula": "TlFeS2", "space_group": "C2/m", "property": "band gap", "method": {"name": "HSE06, without phonons or spin–orbit coupling, but for the values that name the coupling", "program": "dft", "known_error": "In our tests on 44 magnetic insulators of 3d metals, HSE06 missed the measured gap, mostly an edge of absorption, by 0.7 eV on average, and was usually too wide."}, "notes": ["Whether the gap is direct is judged in the zone of the magnetic cell, which is twice as large as the crystal's primitive cell and folds its bands.", "HSE06 can open a false gap in a magnetic chalcogenide, pnictide or intermetallic compound of V, Cr, Fe, Co or Ni that is really a metal, or make a real gap far too wide: in one of our tests three times the measured one.", "That is with the moments along c, and is only an estimate, since a magnet's band edges may be other states in the two methods.", "The remaining notes are on the crystal's structure and ground state.", "r²SCAN can choose the wrong magnetic order, or give one to a crystal that really has none."], "structure": {"cell": {"a": 11.929, "b": 5.364, "c": 6.953, "beta": 118.03}, "sites": [["Tl", "4i", 0.1777, 0, 0.6458], ["Fe", "4g", 0, 0.2498, 0], ["S", "4i", 0.166, 0, 0.0832], ["S", "4i", 0.4619, 0, 0.7215]], "relaxed_in": "r²SCAN", "starting_structure": "a measured one from the Crystallography Open Database"}, "values": {"band_gap_eV": 2.3, "gap_type": "indirect", "least_direct_gap_eV": 2.45, "band_gap_with_spin_orbit_eV": 2.28}, "ground_state": {"method": "r²SCAN", "program": "dft", "energy_above_hull_meV_per_atom": 0, "band_gap_eV": 1.22, "band_gap_with_spin_orbit_eV": 1.2, "magnetic_order": "antiferromagnetic"}, "notes_on_the_results": {"notes": ["The gap with spin–orbit coupling is HSE06's, less the 0.02 eV that the coupling takes from the gap in r²SCAN on this structure."]}, "run_times": {"this_property": ["HSE06 single point with band energies (16 atoms, 25 k-points, bands at 7 k-points, spin-polarised): 56 s on 16 vCPUs (AMD EPYC)."]}}